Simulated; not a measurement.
{"formula": "BaMoO4", "space_group": "I4_1/a", "property": "the elastic constants, and the bulk, shear and Young's moduli", "method": {"name": "small strains, starting from the crystal as relaxed in LDA", "program": "our DFT code", "run_in": "LDA", "as_run": ["Our DFT code strained the relaxed crystal, in LDA."], "in_general": "The cell is strained slightly along each independent direction, its atoms are relaxed, and the elastic constants are read from the stresses, in the ground state's own method and magnetic order. The moduli are Hill's means for a dense polycrystal at 0 K. They say how a perfect crystal gives at first, and nothing of when it yields or breaks. Our DFT code, VASP or ABINIT gives the forces and stresses, and our own scripts fit the constants to them. Outside our DFT code they also relax the atoms, and they correct VASP's stress for its cutoff."}, "notes": ["Our DFT code strained the relaxed crystal, in LDA."], "structure": {"origin_choice": 2, "cell": {"a": 5.515, "c": 12.362}, "sites": [["Ba", "4a", 0, 0.25, 0.125], ["Mo", "4b", 0, 0.25, 0.625], ["O", "16f", 0.1303, 0.0187, 0.7048]], "relaxed_in": "LDA", "starting_structure": "a measured one from the Crystallography Open Database"}, "values": {"bulk_modulus_in_GPa": 72, "shear_modulus_in_GPa": 27, "Young's_modulus_in_GPa": 71}, "notes_on_the_results": {"notes": ["Elastic constants in GPa (atoms relaxed under strains of about 1%, x along a and y in the plane of a and b): C₁₁ = 109, C₁₂ = 70.5, C₁₃ = 52.5, C₃₃ = 90.7, C₄₄ = 29.4, C₆₆ = 40.8, C₁₆ = −12.3.", "A polycrystal, by Hill's mean: bulk modulus 72.3 GPa, shear modulus 26.6 GPa, Young's modulus 71.1 GPa, Poisson's ratio 0.34."]}, "run_times": {"this_calculation": ["Our DFT code, LDA relaxation in a fixed cell for the elastic constants, 4 runs (12 atoms, 128 k-points): from 20 s (5 steps) to 33 s (7 steps) on 16 vCPUs, summing to 1.7 min.", "Our DFT code, LDA relaxation in a fixed cell for the elastic constants (12 atoms, 128 k-points, 2 steps): 8 s on 4 vCPUs (AMD EPYC).", "Together these used 27 vCPU-minutes."]}}